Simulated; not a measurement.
{"formula": "Nb5Si3", "space_group": "P6_3/mcm", "property": "vacancy", "of": {"defect": "Si vacancy", "charge": 0}, "method": {"name": "r²SCAN supercell, relaxed in a fixed cell", "program": "dft", "known_error": "In 25 pure metals the vacancy's energy was 0.3 eV from the measured one on average and up to 1.1 eV off; no alloy or metallic compound was checked, and of magnetic compounds only two oxides, whose O vacancies were 0.3 and 0.9 eV too high."}, "notes": ["It is in a supercell of 96 atoms that repeats every 10.5 Å.", "In the compound the chemical potential of Si is at most its element's, and wherever it is lower, the vacancy costs less by as much.", "The remaining notes are on the crystal's structure and ground state.", "A real form can lie above another if it is made at high pressure or temperature. DFT can also misrank two forms, as r²SCAN puts rutile above anatase, and hcp Co above bcc."], "caution": "Some of these results are doubtful; see the notes after them.", "structure": {"cell": {"a": 7.557, "c": 5.25}, "sites": [["Nb", "4d", "1/3", "2/3", 0], ["Nb", "6g", 0.2506, 0, 0.25], ["Si", "6g", 0.607, 0, 0.25]], "relaxed_in": "r²SCAN", "starting_structure": "a calculated one from the Materials Project"}, "values": {"formation_energy_with_its_atom_put_in_its_element_eV": 3.76, "the_same_with_no_atom_moved_eV": 4.26, "element_as": "Si (space group Fd-3m)", "change_of_net_moment_muB": 0.0}, "ground_state": {"method": "r²SCAN", "program": "dft", "energy_above_hull_meV_per_atom": 107, "magnetic_order": "none"}, "notes_on_the_results": {"notes": ["The energy with no atom moved is rough, since it adds the gain by relaxing as found on the relaxation's coarser k-points.", "Relaxing moves the nearest atoms: 9 Nb by between 0.11 Å inwards and 0.42 Å outwards; 2 Si by 0.06 Å outwards. The only distance that shortens by 0.4 Å or more, to under 3.6 Å, is Nb–Nb, from 3.28 to 2.85 Å.", "The final run's finer k-points raised the vacancy's energy by 0.14 eV, which is included. A learned potential (PET-OMat) gave DFT its first guess, and found no other low minimum by pushing the atoms around this vacancy. From the undistorted crystal, DFT reached the same energy.", "The remaining notes are on the crystal's structure and ground state.", "The crystal lies 107 meV per atom above another structure of this formula, a measured one (COD 1528784) in space group I4/mcm."]}, "run_times": {"this_property": ["The learned potential PET-OMat, relaxations of a supercell with a vacancy (95 atoms, 1 defect position): 52 s on 16 vCPUs (AMD EPYC).", "r²SCAN relaxation in a fixed cell, 3 runs (12 k-points): from 98 s (96 atoms, 9 steps) to 2.1 min (95 atoms, 12 steps) on 16 vCPUs (AMD EPYC), summing to 5.8 min.", "r²SCAN single point, 8 runs: from 11 s (16 atoms, 900 k-points) to 4.3 min (95 atoms, 150 k-points) on 16 vCPUs (AMD EPYC), summing to 20 min.", "r²SCAN single point (16 atoms, 72 k-points): 10 s on 4 vCPUs (AMD EPYC).", "Together these used 7.1 vCPU-hours.", "Its runs, timed or not, include those on the perfect crystal, but not any shared ones behind its element's energy."]}}